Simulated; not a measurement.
{"formula": "Pd3V2S8", "space_group": "P-3m1", "property": "lattice thermal conductivity", "of": {"temperature_K": 300}, "method": {"name": "the phonons' Boltzmann equation with three-phonon, four-phonon and isotope scattering, and wave-like tunnelling between branches, on forces from r²SCAN+rVV10", "program": "The DFT code, phono3py 4.13 and FourPhonon 1.3, with our own scripts for the force constants", "known_error": "In our test of r²SCAN+rVV10 near 300 K on 14 crystals of layers or chains, and none of molecules, it was typically a factor of 1.4 from the measured value, and mostly too high."}, "notes": ["The crystal is taken as perfectly ordered, and any mixing of its elements on one kind of site, as in a solid solution, would usually lower the conductivity, and greatly if their masses differ widely.", "The conductivity is a mean over directions, for the perfect lattice as it is at 0 K, whether or not that survives to this temperature.", "The force constants were fitted to the forces in 88 randomly displaced supercells, with Born charges found by perturbation theory with r²SCAN.", "Across weak bonds the value is the least sure: in three layered crystals, other random supercells moved it by 11 to 24%, and the ratio of the best direction to the worst by up to 37%.", "The strongest bonds set the cubic forces' share, which says little of a loosely held atom.", "The carriers' medians are weighted by the heat that each mode carries, and that of the free path needn't be the product of the other two. These medians follow whichever modes still carry the heat, so more scattering can raise them.", "Branches are counted from the lowest at each wavevector.", "The phonons' mesh has 729 wavevectors, and a listed mode's share of the heat is that of all its equivalent wavevectors together. The modes nearest Γ also stand for the longer waves that the mesh misses, so their shares, and those of the lowest frequencies, depend on the mesh.", "Tunnelling between branches is in the conductivity, and is left out of the shares of the heat and of the medians.", "An element's sites are numbered in the order in which the structure lists them.", "Wavevectors q are in the reciprocal axes of the conventional cell."], "caution": "The crystal's structure or ground state is in some doubt; see the notes after the results.", "values": {"conductivity_W_per_m_K": 2.6, "conductivity_by_axis_W_per_m_K": {"a": 2.9, "b": 2.9, "c": 2.0}, "isotopically_pure_conductivity_W_per_m_K": 2.6, "conductivity_in_100_nm_grains_W_per_m_K": 1.7, "conductivity_by_axis_within_one_100_nm_grain_W_per_m_K": {"a": 1.9, "b": 1.9, "c": 1.2}, "frequency_below_which_heat_is_carried_in_100_nm_grains_cm-1": {"50%": 37, "90%": 157}, "percent_of_heat_by_the_lowest_three_branches_in_100_nm_grains": 71, "lattice_thermal_diffusivity_mm2_per_s": 1.6, "isochoric_heat_capacity_MJ_per_m3_K": 1.63, "heat_carriers": {"median_free_path_nm": 45, "median_speed_km_per_s": 1.6, "median_lifetime_ps": 24, "percent_of_heat_capacity_that_carries_half_the_heat": 1.1}, "frequency_below_which_heat_is_carried_cm-1": {"50%": 30, "90%": 103}, "percent_of_heat_by_frequency_cm-1": {"0 to 20": 31, "20 to 40": 38, "40 to 60": 12, "60 to 80": 3, "80 to 100": 5, "100 to 120": 3, "120 to 140": 1, "140 to 160": 0, "160 to 180": 4, "over 180": 3}, "percent_of_heat_by_branch": {"1": 25, "2": 32, "3": 24, "4": 1, "5": 1, "6": 1, "7 to 39": 16}, "modes_that_carry_the_most_heat": [{"branch": 3, "at": "q = (1/9, 0, 0)", "equivalent_wavevectors": 6, "frequency_cm-1": 18, "speed_km_per_s": 3.0, "lifetime_ps": 93, "percent_of_heat": 6.8}, {"branch": 2, "at": "q = (1/9, 0, 0)", "equivalent_wavevectors": 6, "frequency_cm-1": 10, "speed_km_per_s": 1.8, "lifetime_ps": 140, "percent_of_heat": 3.7}, {"branch": 1, "at": "q = (1/9, 0, 0)", "equivalent_wavevectors": 6, "frequency_cm-1": 9, "speed_km_per_s": 1.6, "lifetime_ps": 120, "percent_of_heat": 2.5}, {"branch": 2, "at": "q = (0, 1/9, 1/9)", "equivalent_wavevectors": 6, "frequency_cm-1": 15, "speed_km_per_s": 1.8, "lifetime_ps": 85, "percent_of_heat": 2.0}, {"branch": 3, "at": "q = (1/9, 0, 1/9)", "equivalent_wavevectors": 6, "frequency_cm-1": 25, "speed_km_per_s": 2.9, "lifetime_ps": 31, "percent_of_heat": 1.9}, {"branch": 1, "at": "q = (0, 1/9, 1/9)", "equivalent_wavevectors": 6, "frequency_cm-1": 12, "speed_km_per_s": 1.5, "lifetime_ps": 120, "percent_of_heat": 1.9}, {"branch": 2, "at": "q = (1/9, 0, 1/9)", "equivalent_wavevectors": 6, "frequency_cm-1": 14, "speed_km_per_s": 1.8, "lifetime_ps": 83, "percent_of_heat": 1.9}, {"branch": 2, "at": "q = (1/9, 1/9, 1/9)", "equivalent_wavevectors": 12, "frequency_cm-1": 20, "speed_km_per_s": 1.9, "lifetime_ps": 41, "percent_of_heat": 1.8}], "heat_capacity_weighted_anharmonic_linewidth_percent_of_frequency": 0.89, "cubic_forces_at_classical_thermal_displacements_percent_of_harmonic": 18, "four_phonon_percent_of_heat_carrying_phonons_scattering": 10, "tunnelling_percent_of_conductivity": 3}, "structure": {"cell": {"a": 7.235, "c": 6.352}, "sites": [["Pd", "3e", 0.5, 0, 0], ["V", "2d", "1/3", "2/3", 0.3119], ["S", "2d", "1/3", "2/3", 0.6331], ["S", "6i", 0.1716, 0.8284, 0.1852]], "relaxed_in": "r²SCAN+rVV10", "starting_structure": "a calculated one from the Open Quantum Materials Database"}, "ground_state": {"method": "r²SCAN+rVV10", "program": "dft", "energy_above_hull_meV_per_atom": 53, "magnetic_order": "none"}, "notes_on_the_results": {"notes": ["The conductivity would be 11% higher without four-phonon scattering, and 1% lower in the relaxation-time approximation.", "Our own correction for the longest sound waves, which phono3py's mesh samples poorly, gives 12% of the conductivity.", "The grains' walls are taken to scatter every phonon. The conductivity in grains includes 0.08 W/(m K) of tunnelling, which was calculated again with the walls' scattering added to the modes' widths. The values by axis within one grain include tunnelling.", "By the fitted force constants, the lowest optical mode at Γ is 77 cm⁻¹, with 68% of its kinetic energy on Pd and 29% on S (17% on S1 and 12% on S2); and the lowest mode of the waves that double the cell, at A, is 33 cm⁻¹, moving the atoms mostly perpendicular to c, with 64% of its kinetic energy on Pd and 27% on S (27% on S2). Under 40 cm⁻¹ the fit can be off by tens of cm⁻¹, and can hide a weak instability. A mode can be low because its atoms are heavy, so these shares needn't show which atom is held most loosely.", "A separate calculation of its harmonic spectrum, by frozen waves, found no imaginary mode at its own wavevectors.", "The remaining notes are on the crystal's structure and ground state.", "At its size, the gap in r²SCAN+rVV10 is typically 20 to 40% too narrow, by our tests, and can be under half the real one."]}, "run_times": {"this_property": ["Drawing of randomly displaced supercells: 2 s on 4 vCPUs (AMD EPYC).", "r²SCAN+rVV10 single point, 92 runs: from 6 s (39 atoms, 9 k-points) to 34 s (65 atoms, 12 k-points) on 16 vCPUs, summing to 25 min.", "r²SCAN DFPT permittivity and Born charges with their ground state (13 atoms, 5×5×5 k-mesh, further k-points of its own for the field's response): 22 s on 16 vCPUs (AMD EPYC).", "phono3py and FourPhonon, phonon Boltzmann transport with three-phonon scattering and randomly sampled four-phonon processes, after a fit of force constants to given forces (13 atoms, 729 three-phonon q-points): 3.9 min on 16 vCPUs (AMD EPYC).", "Together these used 7.7 vCPU-hours."]}}